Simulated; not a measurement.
{"formula": "C6H4CuN6O2", "space_group": "P2_1/m", "property": "refractive index and optical absorption", "method": {"name": "r²SCAN+rVV10 by independent particles, moved to HSE06's gap, without excitons, local fields, phonons or spin–orbit coupling", "program": "dft", "known_error": "We have no test on magnets, and in our tests on 54 other crystals with direct gaps over 1.2 eV, it missed the refractive index measured below the gap by 3% on average."}, "notes": ["The onsets share the error of HSE06's gap. In our tests on nine magnetic oxides of copper, HSE06's gap was always wider than the measured one, by 1.4 eV on average.", "The remaining notes are on the crystal's structure and ground state.", "Without a U, the gap in r²SCAN+rVV10 of a compound with moments on an open d shell can be several times too narrow.", "r²SCAN+rVV10 can choose the wrong magnetic order, or give one to a crystal that really has none."], "caution": "Some of these results are doubtful; see the notes after them.", "structure": {"cell": {"a": 5.594, "b": 6.753, "c": 11.638, "beta": 97.75}, "sites": [["Cu", "2e", 0.1129, 0.25, 0.2595], ["C", "2e", 0.5936, 0.25, 0.2067], ["C", "2e", 0.6599, 0.25, 0.3345], ["C", "4f", 0.0477, 0.6475, 0.166], ["C", "4f", 0.1791, 0.6474, 0.3618], ["O", "2e", 0.4934, 0.25, 0.3952], ["O", "2e", 0.8848, 0.25, 0.3736], ["N", "2e", 0.365, 0.25, 0.1567], ["N", "2e", 0.3704, 0.25, 0.0427], ["N", "2e", 0.5969, 0.25, 0.0244], ["N", "2e", 0.7415, 0.25, 0.1263], ["N", "4f", 0.1132, 0.547, 0.2635], ["H", "4f", -0.0079, 0.5647, 0.0876], ["H", "4f", 0.2329, 0.5641, 0.4403]], "relaxed_in": "r²SCAN+rVV10", "starting_structure": "a measured one from the Crystallography Open Database"}, "values": {"refractive_index_at_long_wavelengths": 1.69, "electronic_permittivity": 2.87, "refractive_index_at_589_nm": 1.72, "refractive_index_at_589_nm_by_polarisation": {"along b": 1.67, "along a": 1.69, "perpendicular to the ab plane": 1.81}, "birefringence_at_long_wavelengths": 0.131, "birefringence_at_589_nm": 0.136, "abbe_number": 31, "onset_of_direct_absorption_at_1_per_μm_eV": 3.96, "onset_above_band_gap_eV": 0.05, "onset_of_direct_absorption_at_10_per_μm_eV": 4.03, "direct_absorption_at_589_nm_per_μm": 0, "efficiency_of_an_ideal_solar_cell_0.5_μm_thick_by_direct_absorption_percent": 0.0}, "ground_state": {"method": "r²SCAN+rVV10", "program": "dft", "energy_above_hull_meV_per_atom": 302, "magnetic_order": "antiferromagnetic"}, "notes_on_the_results": {"notes": ["Every transition is moved up by 2.21 eV, which makes the least direct gap 3.96 eV, as in HSE06. The band gap in HSE06 is 3.91 eV, and without phonons nothing is absorbed between the two.", "The transition across r²SCAN+rVV10's least direct gap is weak: its Kane energy 2|p|²/m is 0.02 eV, as a mean over polarisations. The first transition at that point whose mean Kane energy is 1 eV or more lies 2.13 eV higher. But absorption is strong just above that gap, so the transition across the least direct gap doesn't describe the edge.", "Some polarisation reaches 1 per μm at 3.96 eV, but from 4.25 to 4.46 eV none does, and only at 4.52 eV do they all. The first polarisation lies at 7° from a and the last at 6° from b, 83° apart. In between, the strongest absorption falls back to 0.00 per μm, at 4.32 eV.", "Up to 11 eV, the mean ε₂, smoothed, has 7 peaks, of which the lowest in energy and the most prominent are 0.73 at 4.1 eV, 2.5 at 6.7 eV, 4.1 at 7.4 eV and 1.7 at 10.0 eV.", "The shift exceeds the gap that it corrects, so the strength of the absorption near the edge is uncertain. Where that absorption is strong, the index is uncertain too, even at long wavelengths. In a magnet one shift for all transitions is crude, and those within an ion's own shell, which colour many such crystals, are missing. Local fields would lower the index and the absorption most for light polarised perpendicular to its layers. In our tests on four layered semiconductors, that index less the one within the layers was 0.2 to 0.6 too high, so a large birefringence may be half the real one, and a small one many times too small or of the wrong sign.", "A weaker band lies below the main absorption, and the onset at 1 per μm may be either's."]}, "run_times": {"this_property": ["HSE06 single point with band energies (76 atoms, 8 k-points, bands at 4 k-points, spin-polarised): 2.7 min on 32 vCPUs (AMD EPYC).", "r²SCAN+rVV10 single point with independent-particle optics, 2 runs (76 atoms, 48 k-points, spin-polarised): 3.0 min (1 k-point for the optics, 101 empty bands) and 2.3 h (199 empty bands) on 16 vCPUs (AMD EPYC).", "Together these used 39 vCPU-hours."]}}